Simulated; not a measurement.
{"formula": "MgAg3Zn3", "space_group": "P6_3/m", "property": "optical response and colour of a metal", "method": {"name": "r²SCAN", "program": "dft", "known_error": "In our tests on 21 metals, its reflectance near 633 nm missed the measured one by 4 percentage points in the median, but by 19 to 28 in copper, TiN and AuAl₂, and in an earlier test by 38 in VN."}, "notes": ["The spectrum is that of independent particles, without local fields or spin–orbit coupling. The free electrons' damping isn't calculated, but taken as 0.1 eV. The transitions between bands are smeared by 0.1 eV, and their lifetimes, which would smooth peaks and dips, are left out.", "A reflectance is a flat surface's at normal incidence, and the colour is that of its mirror reflection in daylight. They and ε are means over polarisations. The film is free-standing and has that mean ε, and the sunlight is AM1.5G. The sphere is far smaller than the wavelength, and a value for a range is a mean over photon energy. The dip is the lowest clear local minimum from 390 to 750 nm, and its place is only rough.", "r²SCAN puts the filled d bands of Ag too high, so any transitions from them begin too low, in a true metal by some tenths of an eV.", "The lowest plasmon is taken as the first energy at which ε₁ rises through zero with an ε₂ under 2, or under 5 if that zero is sharp. The strongest peak of energy loss can lie far higher. Over 8 eV ε₁ often grazes zero, so the plasmon can be many eV wide, and another zero could have counted. Its energy hasn't been tested against measurement."], "structure": {"cell": {"a": 7.537, "c": 4.538}, "sites": [["Mg", "2c", "1/3", "2/3", 0.25], ["Ag", "6h", 0.4568, 0.0891, 0.25], ["Zn", "6h", 0.0355, 0.8093, 0.25]], "relaxed_in": "r²SCAN", "starting_structure": "a calculated one from the Alexandria database"}, "values": {"unscreened_plasma_energy_of_free_electrons_eV": 7.07, "least_unscreened_plasma_energy_over_polarisations_eV": 6.39, "polarisation_of_plasmon_and_onset": "along c", "lowest_plasmon_eV": 9.21, "interband_onset_eV": null, "reflectance_percent": {"450 nm": 63, "550 nm": 65, "633 nm": 80, "650 nm": 82}, "permittivity_at_633_nm": {"ε1": -17, "ε2": 9.1}, "dip_in_reflectance": {"wavelength_nm": 480, "reflectance_percent": 54}, "interband_ε2": {"0.5 eV": 66, "0.75 eV": 48, "1 eV": 67, "1.25 eV": 31, "1.5 eV": 17, "2 eV": 8.3, "3 eV": 13, "5 eV": 2.8}, "plasmonic_quality_−ε1/ε2_at_633_nm": 1.8, "colour_CIELAB": {"L*": 85, "a*": 10, "b*": 4, "C*": 10}, "sunlight_absorbed_by_an_opaque_piece_percent": 21, "daylight_through_a_10_nm_film_percent": 33, "width_of_hyperbolic_range_eV": 0.0, "absorption_of_a_small_sphere_in_water_um2_per_um3": {"400 to 700 nm": 14, "700 to 1350 nm": 1.7}, "mean_interband_ε2_from_800_to_2500_nm": 45}, "ground_state": {"method": "r²SCAN", "program": "dft", "energy_above_hull_meV_per_atom": 18, "magnetic_order": "none"}, "notes_on_the_results": {"notes": ["The free electrons' plasma energy is 7.07 eV (6.4 across c and 8.3 along c). The plasmon is given for light polarised along c, where the crystal conducts best. With the transitions between bands, the lowest plasmon lies at 9.21 eV, where that polarisation's ε₁ rises through zero and ε₂, with the free electrons' part, is 1.5.", "Up to 8 eV, the mean ε₂ of the transitions between bands has local peaks of 72 at 0.9 eV and 20 at 2.8 eV. For light polarised along c, the ε₂ of the transitions between bands is already over 1 at 0.3 eV, the lowest energy that is looked at, so no onset is given. A clear window, in which it stays under 1 just above the plasmon, is looked for only where the plasmon lies under 5 eV.", "Between 0.5 and 5 eV, a small sphere of it in water absorbs with its most prominent peak at 2.44 eV, where its cross-section for each volume is 21 μm² per μm³ and ε is −4.2 + 12i for the polarisation that absorbs most. By 5 eV that cross-section has risen further, to 184. The sphere's plasmon needs ε₁ near −3.5 and a small ε₂."]}, "run_times": {"this_property": ["r²SCAN single point with independent-particle optics (14 atoms, 360 k-points, 174 bands, k·p interpolation between the k-points): 2.2 min on 4 vCPUs (AMD EPYC)."]}}